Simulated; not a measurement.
{"property": "XPS core-level shifts at a defect", "host": "β-Si₃N₄", "formula": "Si3N4", "space_group": "P6_3/m", "defect": "P on a site of Si next to an interstitial H", "symbol": "P_Si–H_i(-2)", "charge": -2, "series": ["Core-level shifts of P in β-Si₃N₄", "Core-level shifts of the host's atoms around a guest on a site of Si next to an interstitial H in β-Si₃N₄"], "method": "Every value is calculated by DFT, and not measured, in the plane-wave PAW program VASP 6.6.1. The cell has 168 sites, on a lattice from r²SCAN in our DFT code, with one mean-value k-point, a cutoff of 410 eV and the PAW files H, N, P_GW and Si_GW. The start is the lowest state of this charge in an earlier search of many sites, shapes and spins, in r²SCAN and HSE06. Its relaxation is in the meta-GGA r²SCAN, as a closed shell. That state's bonds, charges and core levels are used to choose at most three atoms, within 5.5 Å of the defect. On that structure, r²SCAN, the screened hybrid HSE06 and the GGA PBEsol give each one's binding energy as the difference of two total energies (ΔSCF), without and with a whole core hole. Its electron leaves the cell, the valence electrons relax, and the atoms and the other core electrons are held. The hole has no spin, and there is no spin–orbit coupling. Such an energy holds a constant of the PAW file, so only its shift is given, from a reference in the same supercell. Our own code aligns each cell with the perfect one by its far atoms' core levels, and takes out the potential of a charged defect's images, as Kumagai and Oba's point charges (Phys. Rev. B 89, 195205) in the crystal's calculated static permittivity. Bader charges are from critic2, with the smooth valence density summed in the whole density's basins, so they can differ from all-electron ones. The warm-ups start from neutral atoms' density, which in a charged cell draws a harmless warning from VASP's mixer (BRMIX).", "definitions": "A positive shift is to a higher binding energy. It's that between two peaks of one sample, with one Fermi level, in the limit of few defects. A defect that moves the Fermi level also moves all the peaks together, which isn't counted. A charged defect's own potential is counted, with no screening by free carriers or by a nearby defect of the other sign. The initial-state part is from the Kohn–Sham core level in the ground state, and the screening part is the rest, which is negative where the electrons screen the hole better than at the reference. The final state is the one that an SCF with a closed shell reached, and there are no satellites, widths or intensities. Few atoms lie beside a dilute defect, so a shift doesn't show that its peak could be seen. A small v is a vacancy.", "lab_check": "This method missed its lab check, whose mark was a mean miss of 25%. On 36 shifts of a host's atom with one or two known bonds changed, r²SCAN's mean miss was 0.63 eV, or 56% of the measured shifts' mean size (59% in HSE06 and 52% in PBEsol). Of the 34 that were measured at 0.3 eV or more, it gave 33 the right sign and 1 almost no shift, but it gave the smaller shift of Si–H in silicon the wrong sign. All are lines of O, C, Si, Ge or As, so no metal's line was checked, and none was measured at a lone defect in a bulk crystal. They are of the same bond at a surface, at an interface or in a film, where its strain, screening and charge differ. Our shift was too large in 13 of the 14 where our defect was charged (mostly O–H), and too small in 15 of the 22 where it was neutral. On 6 shifts between two forms of a guest, mostly in heavily doped or implanted samples, r²SCAN's mean miss was 2.55 eV (89%), with every sign right. Most of that miss is from two shifts in SiO₂ between forms of opposite charge, which it made about 2.5 times too large.", "known_error": "In our tests in r²SCAN, a cell about twice as large moved 35 shifts at 16 charged defects by a mean 0.02 eV (1.5% of their mean size) and at most 0.08, and 12 shifts at 6 neutral ones by a mean 0.04 eV (6%) and at most 0.15, at a deep defect in silicon. A cutoff of 600 eV with harder PAW files for the light elements moved 20 shifts by a mean 0.01 eV (0.7%). Like atoms' core levels in the perfect cells differ by up to 0.04 eV, and mostly by under 0.01, so a shift of under 0.1 eV means little. Searching 61 defects again, with three times the random moves, found a lower state at 7 of their 183 stable charges (4%).", "notes": ["H has no core level.", "In our tests on a few gas molecules, the frozen core of this PAW file for P made P 2p shifts about 8% larger than all-electron ΔSCF's in PySCF.", "In our tests on a few gas molecules, the frozen core of this PAW file for Si made Si 2p shifts about 10% larger than all-electron ΔSCF's in PySCF with bonds to F or Cl, and about 20% with bonds to O."], "lines": [{"line": "P 2p", "atom": "P2", "which": "the defect's own P", "neighbours_in_r²SCAN": "2 N at 1.79 to 1.81 Å and 1 Si at 2.23 Å", "Bader_charge_in_r²SCAN_e": 0.61, "against": "the line of P_Si(+1) in the same crystal", "shift_eV": {"r²SCAN": -6.49, "HSE06": -6.55, "PBEsol": -6.06}, "agreement_between_methods": "The three methods agree on the sign. They span 0.49 eV, or 8% of their mean size.", "parts_in_r²SCAN_eV": {"initial_state": -6.21, "screening": -0.28}, "alignment_and_images_included_in_r²SCAN_eV": -1.24, "reference_sites_in_r²SCAN": [{"neighbours": "4 N at 1.65 to 1.66 Å", "Bader_charge_e": 3.45}]}, {"line": "N 1s", "atom": "N3", "which": "an N that is bonded to H, and is on or near a site of its own, 1.0 Å from the nearest part of the defect", "neighbours_in_r²SCAN": "1 H at 1.02 Å and 2 Si at 1.69 Å", "Bader_charge_in_r²SCAN_e": -2.05, "against": "the line of N on the same kind of site in the perfect crystal", "shift_eV": {"r²SCAN": -1.14, "HSE06": -1.18, "PBEsol": -1.17}, "shift_from_the_mean_line_of_all_its_sites_eV": {"r²SCAN": -1.44, "HSE06": -1.48, "PBEsol": -1.45}, "agreement_between_methods": "The three methods agree on the sign. They span 0.04 eV, or 3% of their mean size.", "parts_in_r²SCAN_eV": {"initial_state": -1.39, "screening": 0.25}, "alignment_and_images_included_in_r²SCAN_eV": -0.81, "reference_sites_in_r²SCAN": [{"share": 0.75, "neighbours": "3 Si at 1.73 to 1.74 Å", "Bader_charge_e": -2.31, "shift_from_the_mean_eV": 0.1}, {"is_this_atom's": true, "share": 0.25, "neighbours": "3 Si at 1.73 Å", "Bader_charge_e": -2.31, "shift_from_the_mean_eV": -0.3}]}, {"line": "Si 2p", "atom": "Si7", "which": "the Si whose bonds the defect changes most, or one of several such, which is on or near a site of its own, 2.2 Å from the nearest part of the defect", "neighbours_in_r²SCAN": "4 N at 1.74 to 1.81 Å and 1 P at 2.23 Å", "Bader_charge_in_r²SCAN_e": 3.03, "against": "the line of Si in the perfect crystal", "shift_eV": {"r²SCAN": -1.78, "HSE06": -1.77, "PBEsol": -1.73}, "agreement_between_methods": "The three methods agree on the sign. They span 0.05 eV, or 3% of their mean size.", "parts_in_r²SCAN_eV": {"initial_state": -1.47, "screening": -0.31}, "alignment_and_images_included_in_r²SCAN_eV": -0.8, "reference_sites_in_r²SCAN": [{"neighbours": "4 N at 1.73 to 1.74 Å", "Bader_charge_e": 3.08}]}], "structure_in_r²SCAN": {"shape": "One H lies between the sites, with 1 N at 1.02 Å. One P lies between the sites, with 2 N at 1.79 to 1.81 Å and 1 Si at 2.23 Å. A 4-fold site of Si is empty, 0.90 Å from the H and 1.86 Å from the P. Those two atoms are 2.75 Å apart.", "largest_force_eV_per_Å": 0.04, "triplet_above_the_closed_shell_at_this_structure_and_k_point_eV": 2.63, "nearest_and_most_shifted_atoms": {"columns": "atom, x, y and z (Å from the defect's middle), Bader charge (e), and initial-state shift (eV; N 1s, P 2p and Si 2p) from its own site in the perfect crystal, or for one of the defect's own atoms from its reference", "rows": ["H1 -0.949 -0.669 -0.361 +0.52 –", "P2 1.138 0.922 0.471 +0.61 -6.21", "N3 -1.891 -0.999 -0.130 -2.05 -1.39", "N4 0.777 -0.574 1.389 -2.20 -0.98", "N5 -0.452 1.528 -0.141 -2.17 -1.32", "N6 0.650 -0.875 -1.687 -2.21 -3.07", "Si7 -0.294 2.383 1.366 +3.03 -1.47", "Si8 -2.003 -2.683 -0.119 +3.09 -1.06", "Si9 -3.164 0.110 -0.114 +3.09 -1.02", "Si10 2.264 -1.445 1.338 +3.08 -0.97", "Si11 -0.155 -0.284 -2.978 +3.08 -1.76", "N12 -0.421 -3.386 -0.108 -2.31 -0.90", "N13 -1.787 -0.936 -3.043 -2.31 -1.00", "N14 3.122 -1.045 -0.117 -2.31 -1.08", "Si15 -0.172 -0.219 2.789 +3.07 -1.02", "N16 0.925 3.674 1.366 -2.31 -1.14", "N17 -0.478 1.480 2.877 -2.31 -1.19", "Si18 -0.412 2.411 -1.583 +3.08 -1.21", "Si19 2.191 -1.424 -1.579 +3.07 -1.71"]}, "references": {"P_Si(+1)": "One P lies on a 4-fold site of Si, with 4 N at 1.65 to 1.66 Å."}, "primitive_cell_Å": ["0.0000 0.0000 -2.9061", "3.8027 -6.5865 0.0000", "-7.6055 0.0000 0.0000"], "supercell_matrix": [[0, 2, 1], [0, 1, -1], [-4, -1, 0]], "nearest_image_Å": 13.2}, "run_times": ["r²SCAN relaxation in VASP, with core levels and a triplet's single point, 2 runs (168 to 169 atoms): 785 to 960 s each on 16 vCPUs (AMD EPYC).", "r²SCAN relaxation of the perfect cell in VASP, with core levels and Bader charges (168 atoms): 447 s on 16 vCPUs (AMD EPYC).", "r²SCAN single point in VASP, and its Bader charges in critic2, 3 runs (168 to 169 atoms): 211 to 339 s each on 16 vCPUs (AMD EPYC).", "r²SCAN single points without a core hole and with each, in VASP, from a semilocal warm-up, 4 runs (168 to 169 atoms): 357 to 2,085 s each on 16 vCPUs (AMD EPYC, Intel Xeon).", "HSE06 single point without a core hole, in VASP, from a semilocal warm-up, 3 runs (168 to 169 atoms): 534 to 778 s each on 16 vCPUs (Intel Xeon).", "HSE06 single point with a core hole, in VASP, from a semilocal warm-up, 7 runs (168 to 169 atoms): 702 to 873 s each on 16 vCPUs (AMD EPYC, Intel Xeon).", "PBEsol single points without a core hole and with each, in VASP, from a semilocal warm-up, 4 runs (168 to 169 atoms): 148 to 417 s each on 16 vCPUs (Intel Xeon).", "PBEsol single point without a core hole, in VASP, from a semilocal warm-up (168 atoms): 168 s on 16 vCPUs (AMD EPYC)."]}